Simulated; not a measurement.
{"material": "amorphous Zn₇₀Mg₂₅In₅ oxide", "family": "amorphous oxide semiconductors", "design": {"base": "Zn", "second": "In", "second_percent": 5, "third": "Mg", "third_percent": 25, "fourth": null, "fourth_percent": 0}, "nominal_atomic_percent": {"In": 2.47, "Mg": 12.35, "O": 50.62, "Zn": 34.57}, "method": "The learned potential PET-MAD-S 1.6 cooled 6 melts of about 100 atoms (starting temperature 2400 to 2900 K) at 54 to 190 K/ps, with its pressure corrected to DFT's, to 45% of their starting temperature, and then to 300 K in a few ps. r²SCAN+rVV10 then relaxed each glass's atoms and volume at 0 K. Springs kept the hot anions from pairing. So fast a quench leaves more disorder than a real glass has, and the composition may really crystallise or unmix. VASP then calculated the cells in r²SCAN+rVV10 at one k-point, without spin. A cell counts as relaxed if no force is over 0.15 eV/Å. A learned potential proposes how the ions follow a strain or a field, and directions in which it slides are pinned. That can leave one cell's modulus a fifth too high. The moduli are Voigt's averages, an upper bound. Neighbours are counted within 1.32 times the cation's usual distance to its three nearest anions, and their means are over the cations. The mean bond length averages each kind of bond's median. The formation energy is from the elements' crystals and molecules, whose runs had their own cutoff and k-meshes, with no correction. The electrons' responses are plain r²SCAN's. ε∞ is from our DFT code, by perturbation theory on a 3×3×3 mesh, with the cells as VASP had relaxed them. The ions' part of κ is VASP's, with Born charges from a finite field at one k-point. The spectrum is VASP's, of independent electrons on a 3×3×3 mesh, with the empty bands raised by HSE06's shift. Tauc's line is fitted where α is 30,000 to 200,000 per cm, and no gap is given where it ends well below the cells' lowest transitions. The index is at 633 nm, from our DFT code's ε∞, with that spectrum's dispersion.", "check_against_measurements": {"summary": "Against measurements on dense films and bulk glasses of oxides and oxynitrides, this method's mean error, and its root-mean-square error in a change, were: density 1% low and 5% (45 cases); Young's modulus 18% low and 21% (29 cases); index 1% high and 3% (34 cases); dielectric constant κ 3% low and 37% (76 cases); Tauc gap 13% low and 23% (31 cases, and 1 with no value). Over amorphous materials of all sorts, they were 1% high and 2% for 50 bond lengths, and 1% high and 13% for 53 coordination numbers. No formation energy or thermal conductivity was compared. Those cases had ε∞ from VASP's finite field at one k-point, so the index and κ with our DFT code's ε∞ haven't been compared with measurements.", "properties": {"density": {"bar": "met", "least_change_taken_as_resolved": "12%"}, "Young's modulus": {"bar": "missed, with an error in a change of 21% (23% among films), against a bar of 11% and 64% for predicting no change", "least_change_taken_as_resolved": "26%"}, "refractive index": {"bar": "missed, with an error in a change of 4.1% among films, against a bar of 3.5% and 19% for predicting no change", "least_change_taken_as_resolved": "7%"}, "dielectric constant κ": {"bar": "missed, with an error in a change of 37% (45% among films), against a bar of 15% and 90% for predicting no change", "least_change_taken_as_resolved": "57%"}, "mean bond length": {"bar": "missed, with an error in a change of 2.7% among films, against a bar of 2% and 22% for predicting no change", "least_change_taken_as_resolved": "4%"}, "mean coordination number": {"bar": "missed, with an error in a change of 13% (15% among films), against a bar of 10% and 69% for predicting no change", "least_change_taken_as_resolved": "17%"}}}, "density_g_per_cm3": {"mean": 4.954, "standard_error": 0.031, "cells": 6}, "youngs_modulus_gpa": {"mean": 93.266, "standard_error": 2.627, "cells": 6}, "refractive_index": {"mean": 2.036, "standard_error": 0.013, "cells": 4}, "static_dielectric_constant": {"mean": 11.686, "standard_error": 0.527, "cells": 4}, "mean_coordination": {"mean": 4.163, "standard_error": 0.025, "cells": 6}, "mean_bond_length_angstrom": {"mean": 1.993, "standard_error": 0.004, "cells": 6}, "formation_energy_ev_per_atom": {"mean": -1.846, "standard_error": 0.006, "cells": 6}, "reuss_lower_bound_on_youngs_modulus_gpa": 87.141, "neighbours": {"In": {"O": {"number": 5.0, "median_distance_angstrom": 2.127}}, "Mg": {"O": {"number": 4.432, "median_distance_angstrom": 2.002}}, "O": {"In": {"number": 0.232, "median_distance_angstrom": 2.127}, "Mg": {"number": 1.086, "median_distance_angstrom": 2.002}, "Zn": {"number": 2.748, "median_distance_angstrom": 1.978}}, "Zn": {"O": {"number": 4.01, "median_distance_angstrom": 1.978}}}, "notes_on_the_results": {"remarks": ["2 of the 6 melts showed Bragg peaks at first, and ended amorphous only when cooled again, faster.", "HSE06's highest filled and lowest empty levels at Γ, which may be a defect's, lie 2.80, 2.58, 2.56, 2.42 eV apart in the cells. It puts the six levels on each side of the gap 1.24 eV further apart, on average, than r²SCAN does.", "No Tauc gap is given, since the fitted line ends below the cells' lowest transitions.", "The cells' own indices are 2.002, 2.033, 2.046, 2.063, and those cells' mean density is 4.955 g/cm³."]}, "run_times": ["r²SCAN response to a field in our DFT code, 4 runs (97 to 104 atoms): 25 to 29 s each on one H100."]}